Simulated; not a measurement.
{"formula": "Ca2PtO4", "space_group": "Cmmm", "property": "spin–orbit splittings at the band edges", "method": {"name": "r²SCAN with spin–orbit coupling", "program": "dft", "known_error": "In our tests on 11 semiconductors with no atom heavier than tellurium, r²SCAN's split-off energies were typically 5% under the measured ones (in Carrier and Wei, arXiv:cond-mat/0403409), while its gaps are usually too narrow, and its spin splittings have had only one test against measurement (Sakano et al., arXiv:1205.3005)."}, "notes": ["The bands, and so the gap, were made self-consistent with spin–orbit coupling, with no atom moved.", "The crystal has an inversion, which with time reversal keeps every level twofold, so no band's spins are split.", "Coordinates of k are in the reciprocal axes of the conventional cell.", "The remaining notes are on the crystal's structure and ground state.", "In our tests on compounds of Rh, Ir, Pd, Pt or Au with oxygen or a halogen, the gap in r²SCAN was typically 30 to 50% narrower than HSE06's, which may itself be too wide."], "caution": "The crystal's structure or ground state is in some doubt; see the notes after the results.", "values": {"r²SCAN_gap_without_the_coupling_eV": 1.69, "r²SCAN_gap_with_the_coupling_eV": 1.74, "valence_top_at": "zone-boundary point k = (0, 0, 0.5)", "conduction_bottom_at": "near k = (0.47, 0, 0.33)", "valence_spin_splitting_meV": 0, "valence_spin_splitting_coefficient_α_eV_Å": 0, "conduction_spin_splitting_meV": 0, "conduction_spin_splitting_coefficient_α_eV_Å": 0}, "structure": {"cell": {"a": 6.782, "b": 9.212, "c": 3.229}, "sites": [["Ca", "4e", 0.25, 0.25, 0], ["Pt", "2c", 0.5, 0, 0.5], ["O", "4g", 0.3115, 0, 0], ["O", "4j", 0, 0.2759, 0.5]], "relaxed_in": "r²SCAN", "starting_structure": "a calculated one, made by putting other elements into a structure from the Materials Project or the Crystallography Open Database and relaxing it with the learned potential PET-OMat"}, "ground_state": {"method": "r²SCAN", "program": "dft", "energy_above_hull_meV_per_atom": 6, "magnetic_order": "none"}, "notes_on_the_results": {"notes": ["Without the coupling, neither edge is a threefold level that lies clear of the other bands, so no split-off energy is given.", "The remaining notes are on the crystal's structure and ground state.", "The crystal lies 6 meV per atom above another structure of this formula, one from OQMD in space group Pbam."]}, "run_times": {"this_property": ["r²SCAN+SOC single point with band energies (7 atoms, 96 k-points, with a search for the band edges over many further k-points): 9 s on 16 vCPUs (AMD EPYC)."]}}